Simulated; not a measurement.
{"formula": "RbNaMg2As2", "space_group": "P4mm", "property": "effective masses", "method": {"name": "r²SCAN+rVV10 without spin–orbit coupling or phonons, as the bare bands' conductivity masses, averaged over each edge's carriers at 300 K", "program": "The DFT code and BoltzTraP2 26.3.1", "known_error": "In our tests against HSE06 with spin–orbit coupling, r²SCAN's mean masses were 8% off for the electrons of 12 semiconductors and 13% off for the holes of nine, which were mostly too light."}, "notes": ["A carrier's mass is the harmonic mean over directions.", "The distance to the next band is the least at one k-point, among the states within 0.1 eV of the edge.", "Spin–orbit coupling splits a degenerate valence top, and can make the holes' density-of-states mass lighter.", "The remaining notes are on the crystal's structure and ground state.", "The gap in r²SCAN+rVV10 is typically 20 to 30% too narrow, by our tests."], "values": {"electron_mass_mₑ": 0.18, "electron_masses_by_direction_mₑ": {"in the ab plane": 0.16, "along c": 0.22}, "electron_density_of_states_mass_mₑ": 0.17, "effective_density_of_conduction_states_at_300_K_per_cm3": 1.8e+18, "conduction_bottom_at": "Γ", "distance_to_the_next_conduction_band_eV": 1.13, "hole_mass_mₑ": 0.79, "hole_masses_by_direction_mₑ": {"in the ab plane": 0.54, "along c": 12}, "hole_density_of_states_mass_mₑ": 3.4, "effective_density_of_valence_states_at_300_K_per_cm3": 1.6e+20, "valence_top_at": "Z", "distance_to_the_next_valence_band_eV": 0.0}, "structure": {"cell": {"a": 4.47, "c": 7.922}, "sites": [["Rb", "1a", 0, 0, 0], ["Na", "1b", 0.5, 0.5, 0.3125], ["Mg", "2c", 0.5, 0, 0.6262], ["As", "1a", 0, 0, 0.4315], ["As", "1b", 0.5, 0.5, 0.8108]], "relaxed_in": "r²SCAN+rVV10", "starting_structure": "a calculated one from the Open Quantum Materials Database"}, "ground_state": {"method": "r²SCAN+rVV10", "program": "dft", "energy_above_hull_meV_per_atom": 32, "magnetic_order": "none"}, "notes_on_the_results": {"notes": ["Two bands meet at the valence top, to within 5 meV."]}, "run_times": {"this_property": ["r²SCAN+rVV10 single point with band energies, 2 runs (6 atoms, 75 k-points): 6 s (bands at 1 k-point) and 11 s (bands at 50 k-points) on 4 vCPUs (Intel Xeon).", "r²SCAN+rVV10 single point with band energies, 5 runs (6 atoms, 75 k-points): from 6 s (bands at 253 k-points) to 16 s (bands at 320 k-points) on 16 vCPUs (Intel Xeon), summing to 48 s.", "BoltzTraP2, band interpolation and Boltzmann transport (6 atoms, 4 bands, 724 irreducible k-points): 20 s on 4 vCPUs (AMD EPYC).", "Together these used 15 vCPU-minutes."]}}